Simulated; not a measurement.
{"material": "VIr₃ on BAs(001)", "family": "metallic compounds on III–V and II–VI semiconductors", "design": {"semiconductor": "BAs", "face": "(001)", "contact": "VIr3"}, "name": "VIr₃ on BAs(001)", "semiconductor": "BAs", "semiconductor_face": "(001)", "contact": "VIr3", "contact_structure": "relaxed from COD 1538096", "contact_space_group": "Pm-3m", "spin": "none, so any magnetic order is left out", "terminating_element": null, "segregated_element": null, "method": "Periodic cells of alternating semiconductor and contact, each with two interfaces and its own orientation of the contact, which takes the strain. The learned potential PET-MAD chose each cell's endings and arrangement. Our DFT code then relaxed all but the semiconductor's middle in r²SCAN (PAW, 480 eV). A barrier joins r²SCAN's Fermi level to the bulk's HSE06 band edges through the electrostatic potential in that middle, with spin–orbit coupling in the valence edge. It and the interface energy are means of the cell's two interfaces. The interface energy is against the bulk semiconductor and the strained contact, whose strain energy is the learned potential's, at the chemical potentials given, which are in the middle of any range that is left free, and against the pure element for any added atoms. That with no reservoir has each cell at the potentials that favour it least, of those that the two crystals allow. A relaxation has settled once its forces are under 0.12 eV/Å and the next step promises under 0.03 eV, or once they are under 0.35 eV/Å and two steps have gained under 0.03 eV.", "check_against_measurements": {"summary": "This method failed its comparison with measurements on such contacts. Against 47 published barriers of cleanly laid contacts on III–V crystals, nearly all pure metals and two on an antimony-covered face, it was 0.30 eV off (root mean square), and 0.19 eV too low on average. The difference between two contacts on one crystal was 0.22 eV off, which is worse than the 0.17 eV of predicting none, though the difference between two semiconductors under one metal did beat that. These compounds, the ordered alloys and interface energies are unchecked. So these values are this method's, and aren't known to be a real contact's.", "properties": {}}, "notes": ["with one cell, the barrier is that of the arrangement found, and another search could give a different one", "arsenic's chemical potential is against its layers as r²SCAN relaxed them, which lie much further apart than in grey arsenic", "every interface is clean and at 0 K; the search lets the outer 3 to 4 Å of each crystal mix, which for a reactive metal can take up most or all of the contact, as that may be only 11 Å thick", "the search is short and can miss the lowest arrangement, and the barriers have no image lowering or band bending", "the k-mesh is shifted to leave out the zone's centre, so states at a band's very edge aren't sampled; a negative barrier means that the Fermi level lies in the band, and its size is rough", "VASP supplied the band edges' small steps from the k-mesh to the true extrema, and the spin–orbit shift"], "electron_barrier_eV": 1.28, "hole_barrier_eV": 0.48, "hse06_band_gap_eV": 1.76, "interface_energy_J_per_m2": 1.66, "interface_energy_with_no_reservoir_J_per_m2": 2.07, "values_are": "means over the cells", "cells_without_a_result": 0, "barrier_standard_error_eV": 0.14, "barrier_standard_error_is": "from the 0.14 eV by which such a contact's cells usually scatter", "chemical_potentials_against_the_elements_eV": {"B": -0.1, "As": -0.1, "V": -1.07, "Ir": -0.36}, "cells": [{"contact_face": "(100)", "contact_strains_percent": [-0.7, -0.7], "area_angstrom2": 57.3, "formula": "As45B44Ir44V12", "electron_barrier_eV": 1.28, "hole_barrier_eV": 0.48, "interface_energy_J_per_m2": 1.66, "k_mesh": [4, 4, 1], "largest_force_eV_per_angstrom": 0.072, "relaxation_settled": true, "thickest_mixed_layer_angstrom": 0.0, "contact_atoms": 56, "contact_atoms_over_3.6_angstrom_from_the_semiconductors": 32, "structure_from_the_learned_potential": {"lattice_angstrom": [[3.384, 6.769, 0.0], [-6.769, 3.384, 0.0], [2.281, -0.113, 35.159]], "species": ["Ir", "Ir", "Ir", "Ir", "V", "V", "V", "V", "Ir", "Ir", "Ir", "Ir", "Ir", "Ir", "Ir", "Ir", "B", "As", "As", "As", "As", "As", "B", "B", "B", "B", "B", "As", "As", "As", "As", "As", "B", "B", "B", "B", "B", "As", "As", "As", "As", "As", "B", "B", "B", "B", "B", "As", "As", "As", "As", "As", "B", "B", "B", "B", "B", "As", "As", "As", "As", "As", "B", "B", "B", "B", "B", "As", "As", "As", "As", "As", "B", "B", "B", "B", "B", "As", "As", "As", "As", "As", "B", "B", "B", "B", "B", "As", "As", "As", "As", "As", "B", "B", "B", "B", "B", "As", "As", "As", "As", "As", "B", "B", "B", "Ir", "Ir", "Ir", "Ir", "Ir", "Ir", "Ir", "Ir", "V", "V", "Ir", "V", "V", "Ir", "Ir", "Ir", "Ir", "Ir", "Ir", "Ir", "Ir", "Ir", "Ir", "Ir", "V", "V", "V", "V", "Ir", "Ir", "Ir", "Ir", "Ir", "Ir", "Ir", "Ir", "Ir", "Ir", "Ir", "Ir"], "cartesian_positions_angstrom": [[1.697, 5.074, -15.436], [0.0, 1.693, -15.386], [-3.38, 3.384, -15.355], [-1.693, 6.77, -15.334], [0.821, 7.618, -15.347], [-4.197, 5.916, -15.346], [-0.87, 4.244, -15.309], [-2.506, 9.289, -15.306], [-3.416, 7.611, -13.594], [0.036, 5.926, -13.599], [0.901, 3.431, -13.549], [2.49, 6.72, -13.55], [-1.756, 2.536, -13.491], [-5.006, 4.232, -13.494], [-0.932, 8.462, -13.328], [-2.445, 5.074, -13.328], [0.004, 1.692, -13.113], [-1.69, 6.767, -11.594], [-4.979, 3.228, -11.338], [-1.79, 3.543, -11.337], [1.655, 3.843, -11.283], [1.732, 6.311, -11.282], [-3.371, 6.81, -10.207], [-0.011, 6.732, -10.207], [-0.066, 3.479, -10.157], [-3.319, 10.062, -10.156], [-3.385, 3.387, -10.104], [0.001, 1.695, -9.056], [0.018, 8.431, -8.988], [-3.402, 5.112, -8.989], [-3.329, 8.436, -8.919], [-0.053, 5.105, -8.919], [-5.096, 5.099, -7.803], [-1.672, 1.675, -7.804], [1.693, 5.079, -7.77], [-1.655, 8.442, -7.745], [-1.729, 5.101, -7.746], [-5.068, 3.395, -6.594], [-1.699, 3.378, -6.594], [1.706, 6.772, -6.582], [1.679, 3.387, -6.581], [-1.692, 6.771, -6.545], [0.01, 6.768, -5.375], [-3.384, 3.386, -5.388], [-3.394, 6.772, -5.376], [-6.76, 3.387, -5.387], [-0.009, 3.385, -5.387], [-3.384, 1.696, -4.188], [-3.384, 5.077, -4.187], [-3.386, 8.466, -4.186], [0.001, 1.694, -4.19], [0.002, 5.075, -4.186], [1.692, 5.077, -2.992], [-1.692, 1.692, -2.992], [-1.692, 5.077, -2.992], [-1.692, 8.461, -2.992], [-5.077, 5.077, -2.992], [1.692, 6.769, -1.795], [-1.692, 3.384, -1.795], [-1.692, 6.769, -1.795], [-5.077, 3.384, -1.795], [1.692, 3.384, -1.795], [-3.384, 6.769, -0.598], [-6.769, 3.384, -0.598], [0.0, 3.384, -0.598], [0.0, 6.769, -0.598], [-3.384, 3.384, -0.598], [-3.384, 8.461, 0.598], [0.0, 1.692, 0.598], [0.0, 5.077, 0.598], [-3.384, 1.692, 0.598], [-3.384, 5.077, 0.598], [-1.692, 5.077, 1.795], [-1.692, 8.461, 1.795], [-5.077, 5.077, 1.795], [1.692, 5.077, 1.795], [-1.692, 1.692, 1.795], [-1.692, 6.769, 2.992], [-5.077, 3.384, 2.992], [-5.077, 6.769, 2.992], [1.692, 6.769, 2.992], [-1.692, 3.384, 2.992], [0.005, 3.393, 4.218], [-0.003, 6.724, 4.179], [-3.389, 3.378, 4.178], [-3.383, 6.795, 4.157], [-3.386, 10.164, 4.202], [0.001, 5.073, 5.474], [-3.42, 1.63, 5.33], [-3.384, 5.121, 5.325], [-3.377, 8.462, 5.394], [0.03, 1.709, 5.419], [-1.742, 1.693, 6.474], [-4.993, 5.064, 6.604], [-1.763, 5.154, 6.61], [-1.691, 8.434, 6.601], [1.742, 5.015, 6.648], [-2.12, 3.396, 7.572], [1.82, 6.806, 7.69], [-4.677, 3.35, 7.757], [-4.898, 6.667, 7.917], [-1.977, 6.831, 7.913], [-0.206, 0.634, 9.237], [0.539, 6.624, 9.248], [-1.138, 3.333, 9.322], [0.604, 2.446, 9.969], [-3.65, 6.67, 10.167], [-5.271, 3.231, 10.136], [-1.102, 7.461, 10.168], [-1.943, 1.567, 10.273], [-0.214, 4.953, 10.295], [2.287, 5.787, 10.316], [-2.807, 4.12, 10.332], [-1.937, 5.813, 12.025], [-0.225, 0.722, 12.043], [-4.555, 5.017, 12.07], [1.447, 4.098, 12.136], [-3.648, 2.41, 12.134], [-2.743, 8.323, 12.094], [-1.067, 3.242, 12.149], [0.559, 6.683, 12.165], [-3.635, 6.652, 14.029], [-0.256, 4.963, 14.048], [-5.33, 3.274, 14.017], [-1.944, 1.577, 14.064], [-1.106, 7.5, 14.068], [2.289, 5.808, 14.02], [-2.793, 4.121, 14.01], [0.591, 2.423, 14.06], [-1.945, 5.804, 15.969], [1.442, 4.111, 15.938], [-3.638, 2.421, 15.939], [-0.25, 0.732, 15.972], [-2.804, 8.355, 15.948], [0.601, 6.647, 15.95], [-4.474, 4.955, 15.943], [-1.112, 3.279, 15.958], [-3.64, 6.65, 17.839], [-0.256, 4.962, 17.877], [-5.329, 3.276, 17.842], [-1.945, 1.58, 17.876], [-1.091, 7.503, 17.848], [2.274, 5.807, 17.861], [-2.797, 4.116, 17.861], [0.596, 2.426, 17.848]]}, "structure_relaxed_in_r2scan": {"lattice_angstrom": [[3.384, 6.769, 0.0], [-6.769, 3.384, 0.0], [2.251, -0.117, 35.192]], "species": ["Ir", "Ir", "Ir", "Ir", "V", "V", "V", "V", "Ir", "Ir", "Ir", "Ir", "Ir", "Ir", "Ir", "Ir", "B", "As", "As", "As", "As", "As", "B", "B", "B", "B", "B", "As", "As", "As", "As", "As", "B", "B", "B", "B", "B", "As", "As", "As", "As", "As", "B", "B", "B", "B", "B", "As", "As", "As", "As", "As", "B", "B", "B", "B", "B", "As", "As", "As", "As", "As", "B", "B", "B", "B", "B", "As", "As", "As", "As", "As", "B", "B", "B", "B", "B", "As", "As", "As", "As", "As", "B", "B", "B", "B", "B", "As", "As", "As", "As", "As", "B", "B", "B", "B", "B", "As", "As", "As", "As", "As", "B", "B", "B", "Ir", "Ir", "Ir", "Ir", "Ir", "Ir", "Ir", "Ir", "V", "V", "Ir", "V", "V", "Ir", "Ir", "Ir", "Ir", "Ir", "Ir", "Ir", "Ir", "Ir", "Ir", "Ir", "V", "V", "V", "V", "Ir", "Ir", "Ir", "Ir", "Ir", "Ir", "Ir", "Ir", "Ir", "Ir", "Ir", "Ir"], "cartesian_positions_angstrom": [[1.694, 5.076, -15.46], [-0.0, 1.693, -15.389], [-3.385, 3.383, -15.376], [-1.691, 6.77, -15.375], [0.805, 7.608, -15.31], [-4.192, 5.927, -15.311], [-0.869, 4.261, -15.27], [-2.52, 9.277, -15.27], [-3.408, 7.607, -13.631], [0.024, 5.928, -13.63], [0.902, 3.432, -13.551], [2.482, 6.72, -13.551], [-1.76, 2.542, -13.509], [-5.01, 4.224, -13.509], [-0.929, 8.45, -13.351], [-2.456, 5.085, -13.35], [0.0, 1.692, -13.074], [-1.693, 6.768, -11.586], [-4.972, 3.226, -11.346], [-1.796, 3.542, -11.346], [1.628, 3.842, -11.26], [1.757, 6.31, -11.26], [-3.374, 6.812, -10.218], [-0.011, 6.725, -10.218], [-0.074, 3.471, -10.153], [-3.31, 10.066, -10.153], [-3.384, 3.385, -10.111], [-0.0, 1.692, -9.037], [0.017, 8.427, -8.991], [-3.401, 5.112, -8.99], [-3.33, 8.435, -8.915], [-0.055, 5.103, -8.916], [-5.092, 5.1, -7.8], [-1.677, 1.669, -7.8], [1.692, 5.076, -7.767], [-1.652, 8.437, -7.745], [-1.731, 5.101, -7.744], [-5.068, 3.393, -6.593], [-1.701, 3.376, -6.594], [1.703, 6.768, -6.578], [1.682, 3.385, -6.578], [-1.692, 6.769, -6.542], [0.009, 6.765, -5.373], [-3.384, 3.384, -5.388], [-3.393, 6.773, -5.373], [-6.76, 3.385, -5.387], [-0.008, 3.384, -5.386], [-3.385, 1.693, -4.186], [-3.384, 5.076, -4.187], [-3.386, 8.464, -4.184], [0.0, 1.692, -4.19], [0.001, 5.074, -4.184], [1.692, 5.077, -2.992], [-1.692, 1.692, -2.992], [-1.692, 5.077, -2.992], [-1.692, 8.461, -2.992], [-5.077, 5.077, -2.992], [1.692, 6.769, -1.795], [-1.692, 3.384, -1.795], [-1.692, 6.769, -1.795], [-5.077, 3.384, -1.795], [1.692, 3.384, -1.795], [-3.384, 6.769, -0.598], [-6.769, 3.384, -0.598], [0.0, 3.384, -0.598], [0.0, 6.769, -0.598], [-3.384, 3.384, -0.598], [-3.384, 8.461, 0.598], [0.0, 1.692, 0.598], [0.0, 5.077, 0.598], [-3.384, 1.692, 0.598], [-3.384, 5.077, 0.598], [-1.692, 5.077, 1.795], [-1.692, 8.461, 1.795], [-5.077, 5.077, 1.795], [1.692, 5.077, 1.795], [-1.692, 1.692, 1.795], [-1.692, 6.769, 2.992], [-5.077, 3.384, 2.992], [-5.077, 6.769, 2.992], [1.692, 6.769, 2.992], [-1.692, 3.384, 2.992], [0.011, 3.39, 4.215], [-0.001, 6.727, 4.173], [-3.39, 3.383, 4.173], [-3.381, 6.797, 4.16], [-3.38, 10.168, 4.2], [0.016, 5.072, 5.458], [-3.414, 1.636, 5.317], [-3.381, 5.122, 5.328], [-3.37, 8.47, 5.387], [0.041, 1.708, 5.422], [-1.734, 1.69, 6.462], [-4.98, 5.071, 6.633], [-1.74, 5.15, 6.591], [-1.678, 8.448, 6.597], [1.756, 5.026, 6.647], [-2.088, 3.386, 7.544], [1.794, 6.81, 7.693], [-4.656, 3.353, 7.771], [-4.863, 6.691, 7.937], [-1.959, 6.836, 7.881], [-0.248, 0.625, 9.278], [0.515, 6.626, 9.258], [-1.202, 3.342, 9.332], [0.548, 2.445, 10.032], [-3.727, 6.667, 10.308], [-5.307, 3.243, 10.175], [-1.155, 7.456, 10.194], [-1.99, 1.566, 10.285], [-0.266, 4.95, 10.344], [2.233, 5.788, 10.352], [-2.837, 4.112, 10.406], [-1.996, 5.819, 12.016], [-0.25, 0.724, 12.065], [-4.585, 4.978, 12.157], [1.416, 4.083, 12.14], [-3.699, 2.407, 12.142], [-2.775, 8.347, 12.149], [-1.104, 3.24, 12.187], [0.53, 6.676, 12.197], [-3.672, 6.65, 14.072], [-0.289, 4.958, 14.088], [-5.369, 3.265, 14.063], [-1.977, 1.573, 14.091], [-1.135, 7.504, 14.099], [2.254, 5.799, 14.037], [-2.83, 4.106, 14.05], [0.555, 2.421, 14.088], [-1.978, 5.802, 16.006], [1.401, 4.112, 15.97], [-3.667, 2.419, 15.969], [-0.289, 0.739, 16.024], [-2.84, 8.347, 15.975], [0.572, 6.643, 15.974], [-4.508, 4.951, 15.979], [-1.144, 3.266, 15.991], [-3.674, 6.647, 17.872], [-0.288, 4.956, 17.893], [-5.359, 3.272, 17.875], [-1.98, 1.575, 17.896], [-1.127, 7.493, 17.868], [2.243, 5.807, 17.881], [-2.826, 4.113, 17.883], [0.561, 2.42, 17.868]]}}], "notes_on_the_results": {"notes": ["the search could add or remove atoms at the chemical potentials given, as if from a reservoir, and the interface energy includes what that gained; had the two crystals been their only source, with pure elements left over, the same cells would give 2.07 J/m², or less if those elements reacted in turn"]}, "run_times": ["structure search with the learned potential PET-MAD (145 atoms): 922 s on 16 vCPUs (AMD EPYC).", "r²SCAN relaxation in our DFT code (145 atoms): 675 s on 16 vCPUs (Intel Xeon).", "r²SCAN single point in our DFT code (145 atoms): 1,187 s on 16 vCPUs (Intel Xeon)."]}